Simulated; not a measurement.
{"material": "amorphous Ta₈₂Si₁₈ oxide", "family": "amorphous high-κ oxides", "design": {"base": "Ta", "second": "Si", "second_percent": 18, "third": null, "third_percent": 0, "fourth": null, "fourth_percent": 0, "nitrogen": 0}, "nominal_atomic_percent": {"O": 70.67, "Si": 5.28, "Ta": 24.05}, "method": "One cell of this glass, which learned potentials quenched from the melt and DFT then relaxed. One cell's values scatter about the glass's. Springs kept the hot anions from pairing. So fast a quench leaves more disorder than a real glass has, and the composition may really crystallise or unmix. VASP then calculated the cells in r²SCAN+rVV10 at one k-point, without spin. A learned potential proposes how the ions follow a strain or a field, and directions in which it slides are pinned. That can leave one cell's modulus a fifth too high. The moduli are Voigt's averages, an upper bound. Neighbours are counted within 1.32 times the cation's usual distance to its three nearest anions, and their means are over the cations. The mean bond length averages each kind of bond's median. The formation energy is from the elements' crystals and molecules, with no correction. The electrons' responses are plain r²SCAN's. The spectrum is of independent electrons on a finer mesh, with the empty bands raised by HSE06's shift. Tauc's line is fitted where α is 30,000 to 200,000 per cm, and no gap is given where it ends well below the cells' lowest transitions. The index is at 633 nm, from ε∞ in a finite field, with that spectrum's dispersion.", "check_against_measurements": {"summary": "Against measurements on dense films and bulk glasses of oxides and oxynitrides, this method's mean error, and its root-mean-square error in a change, were: density 1% low and 5% (45 cases); Young's modulus 18% low and 21% (29 cases); index 1% high and 3% (34 cases); dielectric constant κ 3% low and 37% (76 cases); Tauc gap 13% low and 23% (31 cases, and 1 with no value). Over amorphous materials of all sorts, they were 1% high and 2% for 50 bond lengths, and 1% high and 13% for 53 coordination numbers. No formation energy or thermal conductivity was compared.", "properties": {"density": {"bar": "met", "least_change_taken_as_resolved": "12%"}, "Young's modulus": {"bar": "missed, with an error in a change of 21% (23% among films), against a bar of 11% and 64% for predicting no change", "least_change_taken_as_resolved": "26%"}, "refractive index": {"bar": "missed, with an error in a change of 4.1% among films, against a bar of 3.5% and 19% for predicting no change", "least_change_taken_as_resolved": "7%"}, "dielectric constant κ": {"bar": "missed, with an error in a change of 37% (45% among films), against a bar of 15% and 90% for predicting no change", "least_change_taken_as_resolved": "57%"}, "Tauc gap": {"bar": "missed, with an error in a change of 23%, against a bar of 9% and 39% for predicting no change", "least_change_taken_as_resolved": "26%"}, "mean bond length": {"bar": "missed, with an error in a change of 2.7% among films, against a bar of 2% and 22% for predicting no change", "least_change_taken_as_resolved": "4%"}, "mean coordination number": {"bar": "missed, with an error in a change of 13% (15% among films), against a bar of 10% and 69% for predicting no change", "least_change_taken_as_resolved": "17%"}}}, "atoms_in_the_cell": {"O": 70, "Si": 5, "Ta": 24}, "density_g_per_cm3": 6.073, "youngs_modulus_gpa": 68.736, "mean_coordination": 5.103, "mean_bond_length_angstrom": 1.896, "formation_energy_ev_per_atom": -2.986, "static_dielectric_constant": 11.436, "refractive_index": 1.905, "tauc_gap_ev": 4.799, "bulk_modulus_gpa": 52.716, "shear_modulus_gpa": 26.794, "electronic_dielectric_constant": 3.497, "hse06_gap_between_levels_at_gamma_ev": 4.746, "failures": [], "structure_from_the_learned_potential": {"cubic_cell_side_angstrom": 11.554, "positions_angstrom": {"O": [[7.754, 3.349, 6.005], [5.023, 8.174, 2.544], [8.329, 5.425, 7.928], [2.642, 7.869, 10.834], [7.857, 8.883, 6.564], [2.271, 6.927, 2.973], [7.368, 7.343, 3.125], [4.756, 9.882, 11.263], [2.987, 0.643, 7.737], [2.151, 5.003, 1.181], [5.107, 7.498, 9.901], [9.089, 6.947, 5.303], [4.12, 7.315, 5.21], [4.292, 11.076, 2.99], [9.143, 2.419, 8.415], [7.004, 1.529, 10.348], [11.075, 3.484, 10.53], [2.655, 11.008, 4.923], [2.698, 9.335, 1.715], [4.124, 5.049, 4.383], [11.083, 6.512, 3.384], [5.094, 3.921, 6.33], [0.585, 1.364, 5.776], [9.763, 6.176, 10.084], [5.868, 0.706, 1.359], [6.491, 3.565, 3.798], [1.286, 0.887, 3.105], [0.977, 9.668, 3.494], [9.84, 7.595, 7.788], [0.209, 1.677, 0.696], [0.407, 7.454, 0.764], [7.579, 1.349, 3.309], [3.136, 2.339, 5.497], [5.604, 3.278, 0.371], [2.364, 4.841, 6.265], [8.814, 4.748, 3.531], [4.635, 5.561, 1.944], [6.316, 9.867, 8.524], [6.909, 10.781, 4.868], [10.452, 9.123, 5.812], [5.137, 1.219, 4.704], [2.782, 2.511, 0.475], [7.138, 10.49, 10.994], [9.634, 8.687, 3.074], [7.25, 5.337, 11.026], [4.987, 10.655, 6.485], [10.91, 5.225, 7.99], [0.525, 3.473, 4.429], [3.971, 3.066, 2.716], [7.998, 8.042, 9.872], [2.213, 11.474, 0.776], [1.063, 3.029, 7.874], [6.779, 1.022, 7.155], [9.607, 2.059, 5.231], [3.487, 6.446, 7.992], [10.005, 2.488, 2.727], [8.862, 11.269, 7.013], [9.182, 6.579, 1.376], [5.947, 6.117, 6.979], [2.443, 10.442, 9.754], [6.386, 3.782, 8.969], [4.31, 0.695, 10.07], [4.099, 4.985, 10.779], [11.114, 4.657, 1.394], [6.878, 9.956, 2.38], [1.724, 1.298, 10.064], [8.65, 3.168, 0.27], [6.919, 7.984, 0.583], [1.708, 5.415, 9.721], [10.358, 11.475, 3.87]], "Si": [[9.658, 6.16, 8.462], [9.262, 8.141, 6.384], [1.71, 1.377, 0.148], [6.596, 8.373, 2.159], [2.884, 0.406, 9.331]], "Ta": [[2.423, 10.859, 2.894], [6.219, 11.513, 3.249], [6.389, 8.922, 10.113], [7.007, 10.595, 6.792], [8.354, 2.961, 3.99], [9.171, 6.633, 3.41], [3.789, 0.37, 6.0], [0.438, 4.243, 9.137], [6.814, 4.474, 7.298], [4.789, 3.162, 4.362], [5.87, 0.286, 11.148], [4.137, 5.795, 6.308], [0.74, 6.206, 1.916], [6.998, 3.391, 10.799], [11.373, 1.606, 4.103], [2.929, 9.611, 11.431], [3.484, 6.452, 9.862], [4.043, 6.742, 3.295], [8.368, 6.742, 11.303], [1.53, 3.176, 5.998], [8.592, 1.595, 6.963], [10.762, 9.691, 4.056], [10.456, 3.083, 0.835], [3.76, 4.09, 0.994]]}}, "structure_relaxed_by_dft": {"cubic_cell_side_angstrom": 11.528, "positions_angstrom": {"O": [[7.724, 3.333, 5.981], [5.013, 8.195, 2.47], [8.315, 5.406, 7.916], [2.625, 7.821, 10.835], [7.84, 8.863, 6.624], [2.249, 6.872, 2.956], [7.324, 7.316, 3.129], [4.737, 9.855, 11.248], [2.989, 0.664, 7.715], [2.115, 5.008, 1.115], [5.092, 7.481, 9.907], [9.062, 6.948, 5.306], [4.033, 7.38, 5.184], [4.299, 11.031, 3.002], [9.089, 2.471, 8.412], [6.98, 1.519, 10.318], [11.054, 3.437, 10.51], [2.638, 10.963, 4.923], [2.709, 9.285, 1.732], [4.318, 5.136, 4.351], [11.059, 6.501, 3.389], [5.077, 3.926, 6.319], [0.603, 1.38, 5.758], [9.785, 6.13, 10.058], [5.844, 0.722, 1.383], [6.485, 3.498, 3.747], [1.304, 0.889, 3.088], [0.974, 9.626, 3.504], [9.862, 7.565, 7.776], [0.169, 1.615, 0.711], [0.362, 7.458, 0.76], [7.608, 1.302, 3.311], [3.151, 2.33, 5.475], [5.568, 3.261, 0.399], [2.412, 4.849, 6.151], [8.787, 4.744, 3.561], [4.571, 5.588, 1.878], [6.291, 9.897, 8.552], [6.904, 10.729, 4.876], [10.415, 9.141, 5.816], [5.155, 1.215, 4.688], [2.736, 2.488, 0.505], [7.121, 10.459, 11.027], [9.586, 8.669, 3.075], [7.246, 5.317, 10.998], [4.975, 10.612, 6.476], [10.891, 5.171, 7.931], [0.538, 3.471, 4.38], [3.901, 3.129, 2.752], [7.982, 7.993, 9.816], [2.198, 11.417, 0.778], [1.132, 3.037, 7.85], [6.756, 1.042, 7.122], [9.611, 2.072, 5.238], [3.476, 6.427, 7.974], [9.982, 2.478, 2.737], [8.856, 11.259, 7.02], [9.154, 6.544, 1.386], [5.958, 6.129, 6.939], [2.457, 10.401, 9.717], [6.327, 3.784, 8.954], [4.287, 0.712, 10.06], [4.08, 4.921, 10.714], [11.06, 4.628, 1.396], [6.911, 9.939, 2.372], [1.698, 1.279, 10.046], [8.602, 3.14, 0.284], [6.937, 7.964, 0.571], [1.681, 5.42, 9.701], [10.333, 11.466, 3.854]], "Si": [[9.662, 6.122, 8.433], [9.25, 8.136, 6.395], [1.675, 1.344, 0.158], [6.599, 8.365, 2.14], [2.87, 0.402, 9.306]], "Ta": [[2.423, 10.81, 2.897], [6.223, 11.483, 3.256], [6.384, 8.895, 10.116], [6.985, 10.582, 6.799], [8.353, 2.946, 3.98], [9.146, 6.632, 3.408], [3.79, 0.367, 5.974], [0.443, 4.217, 9.115], [6.793, 4.465, 7.283], [4.785, 3.177, 4.374], [5.841, 0.281, 11.144], [4.145, 5.855, 6.268], [0.715, 6.184, 1.89], [6.955, 3.378, 10.777], [11.361, 1.608, 4.07], [2.902, 9.577, 11.405], [3.469, 6.421, 9.847], [4.038, 6.779, 3.26], [8.378, 6.717, 11.265], [1.544, 3.187, 5.963], [8.584, 1.608, 6.954], [10.729, 9.675, 4.051], [10.417, 3.05, 0.812], [3.731, 4.074, 0.99]]}}, "run_times": ["melt and quench on the learned potential PET-MAD-S 1.6, 6 runs (99 to 102 atoms): 7,066 to 9,658 s each on 4 vCPUs (AMD EPYC).", "r²SCAN+rVV10 relaxation in VASP, 6 runs (99 to 102 atoms): 290 to 2,780 s each on 16 vCPUs (AMD EPYC, Intel Xeon).", "r²SCAN response to a field in VASP, 4 runs (99 to 102 atoms): 1,346 to 3,065 s each on 16 vCPUs (AMD EPYC, Intel Xeon).", "r²SCAN response to a field in VASP (again, by damped steps, as the Born charges had missed their sum rule), 2 runs (99 atoms): 4,048 to 5,493 s each on 16 vCPUs (AMD EPYC).", "r²SCAN+rVV10 force constants in VASP, 4 runs (99 to 102 atoms): 420 to 906 s each on 16 vCPUs (AMD EPYC, Intel Xeon).", "r²SCAN+rVV10 elastic constants in VASP, 5 runs (99 to 102 atoms): 824 to 1,738 s each on 16 vCPUs (AMD EPYC, Intel Xeon).", "HSE06 levels in VASP, 4 runs (99 to 102 atoms): 194 to 298 s each on 16 vCPUs (AMD EPYC, Intel Xeon).", "r²SCAN optical spectrum in VASP, 4 runs (99 to 102 atoms): 552 to 1,237 s each on 16 vCPUs (AMD EPYC, Intel Xeon).", "r²SCAN+rVV10 elastic constants in VASP, with no result: 1,776 s on 16 vCPUs (AMD EPYC)."]}